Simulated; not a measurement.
{"formula": "Nb9Co4Ge", "space_group": "I4/mcm", "property": "orbital make-up of the electronic states", "method": {"name": "r²SCAN, with Löwdin's projections of the states", "program": "our DFT code", "known_error": "In our tests on 61 crystals, our DFT code and VASP agreed within 0.05 eV on a centre and 1 point on a share nine times in ten, but another choice of orbitals often changes a share by 10 to 60% of itself, and typically moves a centre by 0.1 eV, or by 0.3 for an early metal's d and 0.7 for a metal's p."}, "notes": ["Our DFT code projects the states on free atoms' orbitals, made orthogonal by Löwdin's method, and our own script averages over energy, so counts and shares are approximate.", "A shell's centre is the mean energy of the middle 80% of its filled states, over all its element's atoms, and its marks are the means around their 10% and 90% points. Its count includes its share of the bonds, so a formally empty shell has one too.", "Energies are from the Fermi level, and states are counted down to −12 eV, or −17 for Nb 4d, Ge 4s and Ge 4p. A shell may have gaps between its marks, so its centre is a mean and needn't be a level. Weight in a distant band can pull a mark far out, and the centre too.", "Densities of states are of both spins, and are converged to about 5%, except beside narrow peaks and in dips. Those at the Fermi level are averaged over about 0.1 eV, so beside a steep edge they take in its tail.", "The rest of the states lies in shells that aren't named, such as most elements' outer s, or in no orbital, as between the atoms. Most metals' empty p shells aren't projected on, so their neighbours' counts and shares take in part of that weight.", "The remaining notes are on the crystal's structure and ground state.", "r²SCAN puts the magnetic metals Cr, Fe and Co too low in energy beside many of their compounds, so one that has been made can seem unstable, most of all where that element is among its competing phases.", "r²SCAN can give a metal moments that are too large, or that the real one lacks, and can choose the wrong order."], "caution": "The crystal's structure or ground state is in some doubt; see the notes after the results.", "structure": {"cell": {"a": 13.106, "c": 5.078}, "sites": [["Nb", "4b", 0, 0.5, 0.25], ["Nb", "16k", 0.0691, 0.2949, 0], ["Nb", "16k", 0.0863, 0.8339, 0], ["Co", "8e", 0.25, 0.25, 0.25], ["Co", "8h", 0.1325, 0.6325, 0], ["Ge", "4a", 0, 0, 0.25]], "relaxed_in": "r²SCAN", "starting_structure": "a calculated one from the Materials Project"}, "values": {"filled_shells": {"Nb 4d": {"electrons_per_atom": 4.3, "centre_eV": -2.14, "lower_mark_eV": -4.2, "upper_mark_eV": -0.5}, "Co 3d": {"electrons_per_atom": 7.7, "centre_eV": -2.18, "lower_mark_eV": -3.7, "upper_mark_eV": -0.6}, "Ge 4s": {"electrons_per_atom": 1.2, "centre_eV": -9.5, "lower_mark_eV": -11.7, "upper_mark_eV": -4.0}, "Ge 4p": {"electrons_per_atom": 2.9, "centre_eV": -3.75, "lower_mark_eV": -7.5, "upper_mark_eV": -1.3}}, "states_at_the_fermi_level_per_eV_per_atom": 0.75, "mean_states_per_eV_per_atom_in_ranges_from_the_fermi_level": {"−1.5 to 0 eV": 1.19, "−0.3 to 0 eV": 0.91, "0 to 0.3 eV": 0.78, "0 to 1.5 eV": 0.84}, "shares_at_the_fermi_level_percent": {"Nb 4d": 58, "Co 3d": 29, "Ge 4p": 1, "the rest": 11}, "states_at_the_fermi_level_per_eV_per_atom_of_its_element": {"Nb 4d": 0.68, "Co 3d": 0.77, "Ge 4s": 0.012, "Ge 4p": 0.12}}, "ground_state": {"method": "r²SCAN", "program": "our DFT code", "energy_above_hull_meV_per_atom": 39, "magnetic_order": "antiferromagnetic", "kind_of_order_is_decided_in_this_method": false}, "notes_on_the_results": {"notes": ["Within 1.5 eV of the Fermi level the density of states, per eV and atom and averaged over about 0.1 eV, is highest (1.43) at −1.45 eV. Within 1.5 eV of the Fermi level it is lowest (0.68) at +0.60 eV.", "The remaining notes are on the crystal's structure and ground state.", "The magnetic order is undecided, since the lowest states are too close to rank with confidence.", "In its magnetic order, a distortion shifts atoms by up to 0.01 Å, which is averaged out in the structure that is given."]}, "run_times": {"this_property": ["Our DFT code, r²SCAN single point with density of states (28 atoms, 8×8×8 k-mesh, 14×14×14 k-mesh for the density of states, spin-polarised): 80 min on 16 vCPUs (AMD EPYC)."]}}